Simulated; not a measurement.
{"formula": "TcH6F12", "space_group": "R-3", "property": "effective masses", "method": {"name": "r²SCAN+rVV10 without spin–orbit coupling or phonons, as the bare bands' conductivity masses, averaged over each edge's carriers at 300 K", "program": "The DFT code and BoltzTraP2 26.3.1"}, "notes": ["A carrier's mass is the harmonic mean over directions.", "The distance to the next band is the least at one k-point, among the states within 0.1 eV of the edge.", "A density-of-states mass is that of one band with both spins which would hold as many carriers.", "The moments are held in their order, which a real crystal may have lost at 300 K. Another order, even of nearly the same energy, can halve or double a heavy mass.", "Values are capped at 50 mₑ. A heavier mass is only rough, and the interpolation's noise can make it far too light.", "Coordinates of k are in the reciprocal axes of the conventional cell.", "The remaining notes are on the crystal's structure and ground state.", "Without a U, the gap in r²SCAN+rVV10 of a compound with moments on an open d shell can be several times too narrow.", "r²SCAN+rVV10 can choose the wrong magnetic order, or give one to a crystal that really has none."], "caution": "Some of these results are doubtful; see the notes after them.", "values": {"electron_mass_mₑ": "over 50", "electron_masses_by_direction_mₑ": {"in the ab plane": "over 50", "along c": "over 50"}, "electron_density_of_states_mass_mₑ": 31, "effective_density_of_conduction_states_at_300_K_per_cm3": 4.4e+21, "conduction_bottom_at": "zone-boundary point k = (0.5, 0, 0.5)", "distance_to_the_next_conduction_band_of_its_spin_eV": 0.0, "distance_to_the_conduction_bottom_of_the_other_spin_eV": 0.42, "hole_mass_mₑ": "over 50", "hole_masses_by_direction_mₑ": {"in the ab plane": "over 50", "along c": "over 50"}, "hole_density_of_states_mass_mₑ": 15, "effective_density_of_valence_states_at_300_K_per_cm3": 1.5e+21, "valence_top_at": "zone-boundary point k = (0, 1, 0.5)", "distance_to_the_next_valence_band_of_its_spin_eV": 2.37, "distance_to_the_valence_top_of_the_other_spin_eV": 2.4}, "structure": {"cell": {"a": 9.773, "c": 7.341}, "sites": [["Tc", "3a", 0, 0, 0], ["H", "18f", 0.0924, 0.2461, 0.4983], ["F", "18f", 0.0495, 0.1723, 0.8588], ["F", "18f", 0.0568, 0.5939, 0.1633]], "relaxed_in": "r²SCAN+rVV10", "starting_structure": "a calculated one from the Alexandria database"}, "ground_state": {"method": "r²SCAN+rVV10", "program": "dft", "energy_above_hull_meV_per_atom": 18, "magnetic_order": "ferromagnetic", "kind_of_order_is_decided_in_this_method": false}, "notes_on_the_results": {"notes": ["Electrons, whose edge lies at the zone-boundary point k = (0.5, 0, 0.5): 160 mₑ in the ab plane and 180 along c, with a harmonic mean of 170. Their density-of-states mass, that of one band with both spins which would hold as many carriers as all their valleys do, is 31.2 mₑ. At the edge's own wavevector, the next band of its spin lies 0.04 eV higher. Among the states within 0.1 eV of the edge, that vertical distance falls to zero. The other spin's edge lies about 0.42 eV higher.", "Holes, whose edge lies at the zone-boundary point k = (0, 1, 0.5): 130 mₑ in the ab plane and 70 along c, with a harmonic mean of 100. Their density-of-states mass, that of one band with both spins which would hold as many carriers as all their valleys do, is 15.3 mₑ. At the edge's own wavevector, the next band of its spin lies 2.51 eV lower. Among the states within 0.1 eV of the edge, that vertical distance falls to about 2.37 eV. The other spin's edge lies about 2.40 eV lower.", "The gap of these bands, 0.43 eV, is well under HSE06's, 2.03, so their edges may be other states than the real ones, or have other shapes.", "A check of the slopes at some points suggests that the interpolation makes the electrons about 8% too heavy.", "The remaining notes are on the crystal's structure and ground state.", "The magnetic order is undecided, since the lowest states are too close to rank with confidence."], "on_the_method": {"known_error": "We have no test on magnets or on crystals of molecules or on bands as narrow as its electrons' and holes', whose masses depend strongly on the functional, and whose real carriers often hop as small polarons."}}, "run_times": {"this_property": ["r²SCAN+rVV10 single point with band energies, 4 runs (19 atoms, 256 k-points, spin-polarised): from 13 s (bands at 60 k-points) to 48 s (bands at 320 k-points) on 16 vCPUs (Intel Xeon), summing to 1.9 min.", "BoltzTraP2, band interpolation and Boltzmann transport (19 atoms, 5 bands, 60 irreducible k-points): 3 s on 4 vCPUs (AMD EPYC).", "Together these used 30 vCPU-minutes."]}}